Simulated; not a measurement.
{"formula": "LaMgAuP2", "space_group": "P3m1", "property": "band gap", "method": {"name": "HSE06, without phonons or spin–orbit coupling, but for the values that name the coupling", "program": "dft"}, "notes": ["The change that spin–orbit coupling makes to the gap is from HSE06 made self-consistent with it."], "structure": {"cell": {"a": 4.243, "c": 6.985}, "sites": [["La", "1a", 0, 0, 0], ["Mg", "1b", "1/3", "2/3", 0.4005], ["Au", "1c", "2/3", "1/3", 0.664], ["P", "1b", "1/3", "2/3", 0.7658], ["P", "1c", "2/3", "1/3", 0.2674]], "relaxed_in": "r²SCAN", "starting_structure": "a calculated one, made by putting other elements into a structure from the Materials Project or the Crystallography Open Database and relaxing it with the learned potential PET-OMat"}, "values": {"band_gap_eV": 0.84, "gap_type": "indirect", "valence_top_at": "Γ", "conduction_bottom_at": "L", "least_direct_gap_eV": 1.52, "least_direct_gap_at": "Γ", "band_gap_with_spin_orbit_eV": 0.81, "least_direct_gap_with_spin_orbit_eV": 1.48}, "ground_state": {"method": "r²SCAN", "program": "dft", "energy_above_hull_meV_per_atom": 0, "band_gap_eV": 0.61, "band_gap_with_spin_orbit_eV": 0.57, "magnetic_order": "none"}, "notes_on_the_results": {"on_the_method": {"known_error": "In our tests on 27 semiconductors to which it gave under 1 eV, HSE06 missed the measured gap by 0.2 eV on average."}}, "run_times": {"this_property": ["HSE06 single point with band energies, 2 runs (5 atoms): 9 s (36 k-points, bands at 1 k-point) and 21 s (196 k-points, bands at 3 k-points) on 16 vCPUs (AMD EPYC).", "HSE06+SOC single point with band energies (5 atoms, 36 k-points, bands at 1 k-point): 43 s on 16 vCPUs (AMD EPYC).", "Together these used 19 vCPU-minutes."]}}